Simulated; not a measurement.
{"defect": "Zr in place of Si", "place": "0.6 Å into the amorphous Hf₀.₅Zr₀.₅O₂ from interface 3, the second interface of SiO₂ with Hf₀.₅Zr₀.₅O₂", "stack": "Hf₀.₅Zr₀.₅O₂/SiO₂ on Si(001)", "series": ["Zr on the Si site of amorphous SiO₂ in a stack of Hf₀.₅Zr₀.₅O₂/SiO₂ on Si(001), by its depth at interface 3, the second interface of SiO₂ with Hf₀.₅Zr₀.₅O₂"], "model": "The clean cell has 289 atoms and is 10.9 × 10.9 Å in the plane. It repeats 16 Å of Si, 6 Å of amorphous SiO₂, 10 Å of amorphous Hf₀.₅Zr₀.₅O₂ and 6 Å of amorphous SiO₂, with no vacuum. The cell is a periodic stack of 16 Å of Si(001), at its own r²SCAN lattice in the plane, and 10 Å of amorphous Hf₀.₅Zr₀.₅O₂, of about 7.5 g/cm³, with 6 Å of amorphous SiO₂ between them on each side. The channel's two faces have 24 Si–O and 4 Si–H bonds, and 2 Si–Si between their own atoms. The film has just enough oxygen to close every shell. The learned potentials NEP89 and PET-MAD melted the film and cooled it over about 160 ps, with restraints that kept the faces' chosen bonds, the layers and a small dipole, and kept it from crystallising. It was chosen from several such quenches for a clean gap and a weak field in the channel, in r²SCAN, as HfO₂/SiO₂ on Si(001), whose elements were then changed. r²SCAN made and undid 12 defects in it, to let it settle, and relaxed its atoms and its period. A real interface has many local structures, and this is only one model.", "method": "Plane-wave PAW DFT in our DFT code, with waves that fade out about a cutoff of 510 eV and end at 561, the one k-point (¼, ¼, ¼) and 0.01 eV of Gaussian smearing. The meta-GGA r²SCAN and the screened hybrid HSE06 each relaxed all the atoms, at a fixed lattice. The learned potential PET-MAD, which knows no charge, relaxed 48 starts near this site and proposed 18 forms. Rough neutral single points, and then the relaxed states' orbitals, suggested which charges could be stable with the Fermi level between about -1.6 and 2.7 eV on HSE06's scale below. No charge past ±4 was tried, nor past ±2 in a cell that differs from the clean one only by an O atom or an added H. r²SCAN relaxed the likeliest forms, and some that were built by rule, with the charge 0 or −1. In each charge that it held, it also relaxed any new form among the lowest two that another learned potential found from those forms and 32 or more distortions. That search had two rounds, whose starts and forms are counted together, repeats included. The second had more and other distortions, and handed up to twice as many forms to r²SCAN. HSE06 relaxed the lowest of them and further starts, with the charge 0 or −1. Each charge's lowest state was then solved again, in every functional, with a free spin and a search for lower electronic states. A charge counts only if it stays at the defect. Its periodic images are removed by this study's own solution of Komsa and Pasquarello's model, with a Gaussian charge and a fitted dipole between layers of calculated permittivity, lined up at the far atoms. As a check, HSE06 relaxed each state again in a cell of twice the area, without that search. A layer's band edges are calculated apart, in the same functional on a k-mesh, and lined up by the potential at its inner atoms. They are the bulk material's, and lack a thin layer's confinement, though a monolayer's are those of the lone sheet. A crystal's have r²SCAN's shift from spin–orbit coupling, which nothing else has, and a glass's lie in the tails of its bands. No energy has vibrations or temperature.", "known_errors": "Against 10 measured levels of dangling bonds at Si and SiC under SiO₂, HSE06 was 0.58 eV off on average (28% of the gap). That failed our check, as it did no better between like cases than predicting no change. On Si its +1/0 levels were on average 0.31 eV too low (28%), and its 0/−1 levels 0.13 eV too high (12%). On SiC those of a C adatom over a second-layer C, which may not be the measured centre, were 2.01 eV too high (62%). Against 46 measured levels of main-group defects in bulk crystals, placed in the middle of such stacks' channels, HSE06 gave a value for 43, and was 0.13 eV off on average (7% of the gap). That missed our marks, but beat predicting no change between like cases. Against 24 measured levels of transition metals placed likewise, HSE06 was 0.18 eV off on average (13% of the gap). That passed our check. Against 9 measured levels in insulators, which are less surely assigned, HSE06 gave a value for 7, and was 0.54 eV off on average (8% of the insulator's calculated gap), mostly too low. That missed our marks, but beat predicting no change between like cases. Against 36 measured valence offsets at insulators, HSE06 was 0.73 eV off on average (36% of their size), mostly too low. That missed our marks, but beat predicting no change between like cases. HSE06's isotropic hyperfine couplings were a median of 22% from 9 measured ones. That missed our marks, but beat predicting no change between like cases. This stack's HSE06 barrier for holes from Si into amorphous SiO₂, as a mean over its interfaces, is 0.60 eV (13%) under the median of 4 laboratories' measurements. This stack's HSE06 barrier for electrons from the valence edge of Si into amorphous SiO₂, as a mean over its interfaces, is 0.63 eV (15%) under the median of 2 laboratories' measurements. A 4×4 k-mesh moved r²SCAN's formation energies of seven defects by up to 0.03 eV (about 1%) in a stack on Si that is 12 Å wide, and a Si vacancy's by 0.18 eV (about 5%) in one of 11 Å. The search for forms had one round unless the method says two, and it can miss a lower one, above all in a glass. After one round, a harder search put some charge over 0.1 eV lower in r²SCAN in 18 of 70 random defects, by 0.55 eV on average (19% of those formation energies) and up to 1.3. After two, a third round did so in 8 of 50 others, by 0.47 eV on average (23% of those formation energies) and up to 1.0. A state with fewer than two unpaired electrons had our DFT code's light search for lower electronic states, and its standard one lowered none of 180 such states. In 139 defects, VASP's r²SCAN levels on the same structures differed by 0.02 eV on average (0.8% of the first layer's HSE06 gap).", "notes": ["None of the other charges that were tried gave HSE06 a deep level in that range. This cell can't show a shallow level.", "The defect may have further levels in its own layer's wider gap, since a charge whose orbital lies in the bands of Si can't be kept on it here."], "conventions": "Edges, levels and orbitals count from each functional's own valence edge of Si, where that layer comes nearest to the defect. A formation energy has the Fermi level there, and exchanges atoms with hcp Zr and Si. A solid element has its r²SCAN structure, a dense k-mesh, and no spin unless it's Cr, Mn, Fe, Co or Ni. A hybrid's energy for a metal is a doubtful zero, as the program often warned there of an unstable state, and its search lowered Co and Ni by 0.1 to 0.3 eV an atom. Atoms keep their numbers in the clean stack. The near atoms' places count from the defect's centre, with z across the layers. Each is at its periodic image nearest that, so a bond may cross the cell's edge. An IAO charge is an atom's charge in our DFT code's intrinsic atomic orbitals.", "the_site_in_the_clean_stack_in_HSE06": {"atoms": [{"atom": "Si166", "bonds_angstrom": ["O 1.583", "O 1.610", "O 1.612", "O 1.668"], "bond_angles_degrees": [104.1, 105.6, 107.9, 108.4, 114.2, 116.1], "iao_charge": 1.78}]}, "band_edges_eV": {"HSE06": {"Si": {"valence": 0.0, "conduction": 1.13}, "amorphous Hf₀.₅Zr₀.₅O₂": {"valence": -3.28, "conduction": 2.03}, "amorphous SiO₂": {"valence": -3.86, "conduction": 3.61}}, "HISS": {"Si": {"valence": 0.0, "conduction": 1.41}, "amorphous Hf₀.₅Zr₀.₅O₂": {"valence": -3.69, "conduction": 2.41}, "amorphous SiO₂": {"valence": -4.38, "conduction": 4.16}}, "TASK": {"Si": {"valence": 0.0, "conduction": 1.0}, "amorphous Hf₀.₅Zr₀.₅O₂": {"valence": -3.04, "conduction": 1.96}, "amorphous SiO₂": {"valence": -3.63, "conduction": 4.87}}, "r²SCAN": {"Si": {"valence": 0.0, "conduction": 0.76}, "amorphous Hf₀.₅Zr₀.₅O₂": {"valence": -2.79, "conduction": 1.43}, "amorphous SiO₂": {"valence": -3.28, "conduction": 3.09}}, "G₀W₀ from HSE06, in the bulk crystal, on HSE06's scale, with no like correction to the defect's levels": {"known_error": "G₀W₀'s edges aren't shown to be better than the hybrids'. It has no vertex terms or vibrations, its gap of Si is 1.41 eV, or 26% over the 1.12 measured at room temperature, and a start from r²SCAN made seven crystals' gaps 6 to 15% narrower.", "Si": {"valence": -0.55, "conduction": 0.86}}}, "lowest held charges as the Fermi level rises through the gap of Si": {"HSE06": ["0"], "HISS": ["0"], "TASK": ["0"], "r²SCAN": ["0"]}, "charge_states": [{"charge": "0", "formation_energy_eV": {"HSE06": -0.52, "HISS": -0.49, "r²SCAN": -0.6}, "in_HSE06": {"net_spin_moment_mu_B": 0, "atoms": [{"atom": "Zr290", "bonds_angstrom": {"O162": 1.883, "O134": 1.912, "O240": 1.972, "O192": 2.062}, "bond_angles_degrees": [100.6, 106.0, 106.4, 109.3, 110.0, 123.4], "iao_charge": 1.63}, {"atom": "Hf123", "bonds_angstrom": {"O265": 2.045, "O218": 2.058, "O261": 2.095, "O142": 2.096, "O270": 2.172, "O247": 2.227}, "iao_charge": 1.57, "iao_charge_in_the_clean_stack": 1.6}, {"atom": "O193", "bonds_angstrom": {"Zr174": 1.951, "Hf204": 2.025, "Zr283": 2.477}, "bond_angles_degrees": [104.3, 110.7, 134.2], "iao_charge": -0.76, "iao_charge_in_the_clean_stack": -0.79}], "new_bonds_angstrom": {"O134–Zr290": 1.91, "O162–Zr290": 1.88, "O192–Zr290": 2.06, "O193–Zr283": 2.48, "Hf204–O227": 2.45, "O240–Zr290": 1.97}, "broken_bonds_angstrom": {"Hf123–O193": 3.71}, "largest_move_of_a_host_atom_angstrom": {"within 5 Å": 1.24, "beyond": 0.42}, "included_correction_for_periodic_images_eV": 0.0, "near_atoms_angstrom": {"Zr290": [0.0, 0.0, 0.0], "O162": [1.79, -0.51, 0.26], "O134": [-0.12, 1.82, 0.58], "O240": [-0.33, -0.09, -1.94], "O192": [-1.2, -0.92, 1.4], "O219": [-2.85, 0.14, -0.5], "Si211": [0.89, 2.82, 1.36], "Hf204": [-2.17, 0.0, -2.44], "Si198": [-1.22, -2.58, 1.64], "O280": [-0.47, -3.43, 0.51], "O137": [-2.14, 2.23, -1.73], "O147": [2.38, 2.59, 0.79], "Hf266": [-3.4, -0.53, 1.48], "Hf170": [3.75, -0.6, 0.58], "O199": [0.67, 2.51, 2.96], "O247": [0.68, -2.46, -3.05], "O223": [-0.35, -2.75, 3.01], "O261": [2.58, -0.68, -3.51], "O193": [-2.01, 1.01, -4.18], "Hf123": [0.97, -1.11, -4.79], "O270": [1.02, 1.06, -4.85], "Zr174": [-0.67, 2.2, -4.95], "O142": [-0.84, -2.1, -5.15], "O218": [2.4, -2.57, -5.03], "Zr283": [-4.3, 1.88, -4.6], "O265": [1.25, -1.14, -6.81]}}, "change of HSE06's formation energy in a cell of twice the area, eV": -0.07, "higher_forms_without_the_electronic_search": {"HSE06": [{"eV_higher": 0.19, "net_spin_moment_mu_B": 0, "new_bonds_angstrom": {"O134–Zr290": 2.0, "O147–Zr290": 2.46, "O162–Zr290": 1.9, "O192–Zr290": 2.07, "O193–Zr283": 2.56, "Hf204–O227": 2.65, "O240–Zr290": 1.96}, "broken_bonds_angstrom": {"Hf123–O193": 3.68}}], "r²SCAN": [{"eV_higher": 0.17, "net_spin_moment_mu_B": 0, "new_bonds_angstrom": {"O134–Zr290": 2.01, "O147–Zr290": 2.45, "O162–Zr290": 1.91, "O192–Zr290": 2.08, "O193–Zr283": 2.55, "Hf204–O227": 2.65, "O240–Zr290": 1.98}, "broken_bonds_angstrom": {"Hf123–O193": 3.69}}, {"eV_higher": 0.31, "net_spin_moment_mu_B": 0, "new_bonds_angstrom": {"O134–Zr290": 2.03, "O147–Zr290": 2.39, "O162–Zr290": 1.91, "O192–Zr290": 2.08, "O240–Zr290": 1.93}}, {"eV_higher": 0.76, "net_spin_moment_mu_B": 0, "new_bonds_angstrom": {"Hf123–O240": 2.15, "O134–Zr290": 1.95, "O162–Zr290": 1.86, "O171–Zr290": 2.26, "Zr174–O240": 2.29, "O177–Zr290": 2.4, "O192–Zr290": 2.09, "O193–Zr283": 2.15, "O199–Zr290": 2.72}, "broken_bonds_angstrom": {"Hf123–O193": 3.98, "Zr174–O279": 3.03}}, {"eV_higher": 1.09, "net_spin_moment_mu_B": 0, "new_bonds_angstrom": {"O121–Hf239": 2.63, "Hf126–O207": 2.02, "O134–Zr206": 2.41, "O134–Zr290": 1.98, "O137–Zr290": 2.08, "O162–Zr206": 2.05, "O162–Zr287": 2.31, "O165–Zr274": 2.19, "O192–Zr290": 2.13, "Hf204–O227": 2.06, "O219–Zr290": 2.19, "O240–Zr290": 1.87}, "broken_bonds_angstrom": {"O133–Zr206": 3.36, "O137–Hf204": 3.17, "Hf141–O233": 3.18, "Hf202–O226": 3.01, "Zr206–O207": 3.34, "Zr208–O273": 2.99, "O215–Zr274": 3.14, "O227–Zr287": 3.47, "Hf239–O273": 3.01, "Hf239–O286": 3.35}}]}}], "to_add_to_HSE06's_formation_energies_eV": {"with Si from amorphous SiO₂ that is in equilibrium with the element O": -8.58}, "charges_tried_and_not_held": {"HSE06": {"−1": "an electron lay in the stack's own empty states, wholly or in part"}, "r²SCAN": {"−1": "an electron lay in the stack's own empty states, wholly or in part"}}, "agreement_of_the_functionals": {"formation_energies_of_one_sign": "1 of 1"}, "run_times": ["r²SCAN relaxation in our DFT code (289 atoms): 153 s on 16 vCPUs (AMD EPYC).", "search of the defect's forms with the learned potential PET-MAD, 2 runs (289 atoms): 307 to 381 s each on 16 vCPUs (AMD EPYC).", "r²SCAN single point with a search for lower states in our DFT code (289 atoms): 189 s on 32 vCPUs (AMD EPYC).", "r²SCAN rough single points on the proposed forms in our DFT code, 3 runs (289 atoms): 48 to 256 s each on 16 vCPUs (Intel Xeon 6975P-C).", "r²SCAN relaxation in our DFT code, 10 runs (289 atoms): 15 to 30 s each on one H100.", "relaxations with a learned potential, and not DFT, 2 runs (289 atoms): 9 to 13 s each on one shared H100.", "r²SCAN single point with a search for lower states in our DFT code (289 atoms): 25 s on one H100.", "HSE06 relaxation in our DFT code (289 atoms): 484 s on 32 vCPUs (AMD EPYC).", "HSE06 single point with a search for lower states in our DFT code (289 atoms): 1,316 s on 32 vCPUs (AMD EPYC).", "HSE06 relaxation in our DFT code, 4 runs (289 to 578 atoms): 26 to 111 s each on one H100.", "HSE06 single point with a search for lower states in our DFT code (289 atoms): 72 s on one H100.", "HISS single point with a search for lower states in our DFT code (289 atoms): 87 s on one H100.", "HISS single point with a search for lower states in our DFT code (289 atoms): 1,552 s on 32 vCPUs (AMD EPYC).", "TASK single point with a search for lower states in our DFT code (289 atoms): 19 s on one H100.", "TASK single point with a search for lower states in our DFT code (289 atoms): 173 s on 32 vCPUs (AMD EPYC).", "HSE06 relaxation in our DFT code (578 atoms): 70 s on one H200."]}